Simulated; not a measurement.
{"formula": "Cs3MoF7", "space_group": "P4/mbm", "property": "relaxed structure and formation energy", "method": {"name": "r²SCAN+U (U = 2.7 eV on Mo)", "program": "dft", "known_error": "On oxides and halides with a U in our tests, it missed measured formation enthalpies by 0.03 eV per atom and volumes by 1% on average. Its competing phases and elements may have used any of our builds. Put on one zero, their energies agreed within 0.13 meV per atom in nine of ten, but about one magnetic run in fifty ended in another state."}, "notes": ["A learned potential took the relaxation's first steps, and DFT finished it. No distortion of lower symmetry was looked for, except any that an order of spins or orbitals brings, so the crystal may be unstable against one.", "The hull is built from a list of measured and predicted phases of these elements, in the same method. Most of those were relaxed by a learned potential and then loosely by DFT, which in a few left the potential's cell as it was.", "The energies of the metals with a U, and of O₂, F₂ and Cl₂, each have a shift that is fitted to measured formation enthalpies.", "In our tests on fluorides of Cr and Co, the method favoured the metal's higher valence by about 0.2 eV per metal atom, which bears on the energy above the hull.", "A label such as Cs1 counts that element's sites, in the structure's order.", "The formation energy is relative to bcc Cs, Mo's fitted energy and F₂'s fitted energy.", "Our list of phases has no other structure of this formula, so none was compared.", "The gap in r²SCAN+U may be too narrow, but a U on Mo or W can also open a gap in a crystal that is really a metal.", "r²SCAN+U can choose the wrong magnetic order, or give one to a crystal that really has none."], "caution": "Some of these results are doubtful; see the notes after them.", "values": {"formation_energy_eV_per_atom": -2.984, "energy_above_hull_meV_per_atom": 1, "band_gap_eV": 2.01, "gap_is_direct": true, "least_direct_gap_eV": 2.01, "density_g_per_cm3": 4.52, "volume_Å3_per_atom": 20.97, "magnetic_order": "ferromagnetic", "kind_of_order_is_decided_in_this_method": false, "net_moment_μB_per_formula_unit": 2.0, "dimensions_of_bonding": 3, "is_polar": false, "nearest_neighbours_Å": {"Mo–F": 1.94, "Cs–F": 2.95}, "neighbours": {"Cs1": "6 F (2 at 3.15 and 4 at 3.19 Å) [CsF₆ octahedron; 8 more F at 3.73 Å]", "Cs2": "10 F at 2.95 to 3.21 Å", "Mo": "6 F (4 at 1.94 and 2 at 2.01 Å) [MoF₆ octahedron]", "F1": "6 Cs (4 at 3.10 and 2 at 3.15 Å)", "F2": "1 Mo at 2.01 Å and 4 Cs (2 at 3.17 and 2 at 3.19 Å)", "F3": "1 Mo at 1.94 Å and 3 Cs (1 at 2.95 and 2 at 3.21 Å)"}, "shortest_distances_of_other_pairs_Å": {"Cs–Mo": 3.92}, "lowest_mixture_of_other_formulas": [{"formula": "Cs2MoF6", "space_group": "P-3m1", "share_of_atoms": 0.818, "formation_energy_eV_per_atom": -3.012, "structure_is_from": "our own calculations"}, {"formula": "CsF", "space_group": "Fm-3m", "share_of_atoms": 0.182, "formation_energy_eV_per_atom": -2.867, "structure_is_from": "the Materials Project"}], "energy_above_that_mixture_meV_per_atom": 1}, "structure": {"cell": {"a": 8.554, "c": 6.306}, "sites": [["Cs", "2a", 0, 0, 0], ["Cs", "4h", 0.1921, 0.6921, 0.5], ["Mo", "2d", 0, 0.5, 0], ["F", "2b", 0, 0, 0.5], ["F", "4g", 0.1661, 0.6661, 0], ["F", "8k", 0.3885, 0.8885, 0.2219]], "relaxed_in": "r²SCAN+U (U = 2.7 eV on Mo)", "before_relaxation": {"source": "a calculated one from the Alexandria database", "space_group": "P4/mbm", "cell": {"a": 8.727, "c": 6.453}, "sites": [["Cs", "2a", 0, 0, 0], ["Cs", "4h", 0.1929, 0.6929, 0.5], ["Mo", "2d", 0, 0.5, 0], ["F", "2b", 0, 0, 0.5], ["F", "4g", 0.1608, 0.6608, 0], ["F", "8k", 0.3853, 0.8853, 0.221]]}}, "notes_on_the_results": {"notes": ["The lowest orders that were compared lie within 1 meV per magnetic atom of each other, so in this method the crystal would order only below about 10 K, if at all, unless other pairs of spins couple more strongly.", "The relaxed crystal is itself among the listed phases, one built by analogy with a form of Cs₃CrF₇.", "The magnetic order is undecided, since the lowest states are too close to rank with confidence.", "Occupations of the d shells' natural orbitals, out of 1 for each spin, with U = 2.7 eV on Mo: Mo, majority 0.98 × 2, 0.31, 0.28, 0.22 and minority 0.28, 0.27, 0.18, 0.15 × 2.", "The electrons with a U may settle in several states, and this is the lowest that a search found in this cell.", "The band gap is direct, at Γ. Both edges of the gap belong to the majority spin. The valence bands are as high at M, to within 0.01 eV."]}, "run_times": {"relaxation_and_ground_state": ["The learned potential PET-MAD, first guess at the structure, which DFT may not use (22 atoms): 18 s on 4 vCPUs (AMD EPYC).", "r²SCAN+U single point, 9 runs (22 atoms): from 17 s (24 k-points, light settings) to 48 s (36 k-points, spin-polarised, light settings) on 4 vCPUs (Intel Xeon), summing to 5.3 min.", "r²SCAN+U single point, 4 runs (44 atoms, spin-polarised, light settings): from 12 s (12 k-points) to 28 s (16 k-points) on 16 vCPUs, summing to 88 s.", "r²SCAN+U search for the lowest filling of the orbitals, 2 runs (22 atoms, 8 k-points, spin-polarised, light settings): 51 s to 8.0 min each on 4 vCPUs (Intel Xeon).", "r²SCAN+U relaxation, 4 runs (22 atoms, spin-polarised): from 17 s (90 k-points, 2 steps) to 50 s (24 k-points, 6 steps) on 16 vCPUs, summing to 2.6 min.", "r²SCAN+U single point with band energies, 2 runs (22 atoms, 90 k-points, spin-polarised): 22 s (bands at 15 k-points) and 58 s (bands at 58 k-points) on 16 vCPUs (Intel Xeon).", "Together these used 2.4 vCPU-hours."]}}